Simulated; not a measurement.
{"formula": "Zn3TeO6", "space_group": "C2/c", "property": "effective masses", "method": {"name": "r²SCAN without spin–orbit coupling or phonons, as the bare bands' conductivity masses, averaged over each edge's carriers at 300 K", "program": "The DFT code and BoltzTraP2 26.3.1", "known_error": "In our tests against HSE06 with spin–orbit coupling, r²SCAN's mean masses were 8% off for the electrons of 12 semiconductors and 13% off for the holes of nine, which were mostly too light."}, "notes": ["A carrier's mass is the harmonic mean over directions.", "The distance to the next band is the least at one k-point, among the states within 0.1 eV of the edge.", "Coordinates of k are in the reciprocal axes of the conventional cell.", "The remaining notes are on the crystal's structure and ground state.", "A crystal with this formula and space group has been made, but this one began from another, predicted structure, and needn't have the same arrangement of atoms.", "The gap of an oxide of Zn, Cd, In or tetravalent Sn in r²SCAN is often half the real one."], "values": {"electron_mass_mₑ": 0.28, "electron_masses_by_direction_mₑ": {"at 4° from [10−1]": 0.27, "along b": 0.29, "at 29° from [101]": 0.3}, "electron_density_of_states_mass_mₑ": 0.28, "effective_density_of_conduction_states_at_300_K_per_cm3": 3.7e+18, "conduction_bottom_at": "Γ", "distance_to_the_next_conduction_band_eV": 2.42, "hole_mass_mₑ": 2.3, "hole_masses_by_direction_mₑ": {"along [10−1]": 1.7, "along b": 1.8, "at 27° from the normal to the ab plane": 7.2}, "hole_density_of_states_mass_mₑ": 2.9, "effective_density_of_valence_states_at_300_K_per_cm3": 1.3e+20, "valence_top_at": "zone-boundary point k = (1, 0, 0)", "distance_to_the_next_valence_band_eV": 0.0}, "structure": {"cell": {"a": 9.657, "b": 8.991, "c": 5.336, "beta": 97.38}, "sites": [["Zn", "4e", 0, 0.0864, 0.25], ["Zn", "8f", 0.185, 0.4028, 0.2981], ["Te", "4e", 0, 0.7377, 0.25], ["O", "8f", 0.1044, 0.2472, 0.0784], ["O", "8f", 0.1108, 0.0985, 0.6295], ["O", "8f", 0.1254, 0.4064, 0.6382]], "relaxed_in": "r²SCAN", "starting_structure": "a guess, made by putting other elements into another crystal's structure, and relaxing or resizing it with learned potentials"}, "ground_state": {"method": "r²SCAN", "program": "dft", "energy_above_hull_meV_per_atom": 0, "magnetic_order": "none"}, "notes_on_the_results": {"notes": ["The remaining notes are on the crystal's structure and ground state.", "Another structure of this formula, a measured one (COD 2211529) in space group C2/c too but with its atoms arranged differently, lies 6 meV per atom above the crystal."]}, "run_times": {"this_property": ["r²SCAN single point with band energies, 5 runs (20 atoms, 48 k-points): from 13 s (bands at 78 k-points) to 35 s (bands at 320 k-points) on 16 vCPUs, summing to 1.7 min.", "BoltzTraP2, band interpolation and Boltzmann transport (20 atoms, 5 bands, 532 irreducible k-points): 9 s on 4 vCPUs (AMD EPYC).", "Together these used 28 vCPU-minutes."]}}